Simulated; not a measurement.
{"formula": "LuPtBi", "space_group": "F-43m", "property": "relaxed structure and ground state", "method": {"name": "BEEF-vdW", "program": "VASP 6.6.1", "in_general": "The crystal is relaxed with density functional theory in VASP, a plane-wave PAW code, using BEEF-vdW, a nonlocal van der Waals functional that was trained on molecules, solids and surfaces, with spin. DFT starts from a learned potential's guess (PET-MAD or PET-OMat) where that lies near the starting structure, and from the starting structure too where the guess goes far. A few collinear magnetic orders are tried wherever a moment survives, and the relaxation keeps the starting symmetry unless such an order lowers it. All this is at 0 K, for perfectly ordered crystals, without zero-point energy, spin–orbit coupling or a Hubbard U. VASP gives the energies, forces and stresses, and our own optimiser moves the atoms and the cell, with the stress corrected for the finite cutoff."}, "values": {"volume_Å3_per_atom": 25.38, "density_g_per_cm3": 12.63, "formation_energy_eV_per_atom": -0.899, "band_gap_eV": 0.0, "magnetic_order": "none"}, "structure": {"cell": {"a": 6.728}, "sites": [["Lu", "4a", 0, 0, 0], ["Pt", "4c", 0.25, 0.25, 0.25], ["Bi", "4b", 0.5, 0.5, 0.5]], "relaxed_in": "BEEF-vdW", "starting_structure": "a calculated one from the Materials Project", "before_relaxation": {"space_group": "F-43m", "cell": {"a": 6.612}, "sites": [["Lu", "4a", 0, 0, 0], ["Pt", "4c", 0.25, 0.25, 0.25], ["Bi", "4b", 0.5, 0.5, 0.5]]}}, "notes_on_the_results": {"notes": ["Relaxed LuPtBi: space group F-43m, 3 atoms in the primitive cell, 25.38 Å³ per atom, 12.63 g/cm³", "Neighbours: Lu has 4 Pt at 2.91 Å and 6 Bi at 3.36 Å. Pt has 4 Lu at 2.91 Å and 4 Bi at 2.91 Å. Bi has 4 Pt at 2.91 Å and 6 Lu at 3.36 Å.", "Formation energy: −0.899 eV per atom, from hcp Lu (space group P6_3/mmc), fcc Pt (space group Fm-3m, ferromagnetic in BEEF-vdW, unlike the real metal) and rhombohedral Bi (space group R-3m).", "Magnetism: no moments. No lower state came from starting with parallel spins.", "Band gap (BEEF-vdW): none, as the valence and conduction bands overlap, by at least 0.27 eV. The density of states at the Fermi level, averaged over about 0.1 eV, is 0.07 per eV per atom."]}, "run_times": {"this_calculation": ["VASP, BEEF-vdW single point, 3 runs (3 atoms, light settings): from 23 s (7×7×7 k-mesh) to 32 s (7×7×7 k-mesh, spin-polarised) on 16 vCPUs (AMD EPYC), summing to 82 s.", "The learned potential PET-OMat, finite-difference Hessian to precondition DFT's relaxation, 2 runs (3 atoms): 7 to 9 s each on 4 vCPUs (AMD EPYC).", "VASP, BEEF-vdW relaxation, 2 runs (3 atoms, 3 steps): 60 s (7×7×7 k-mesh) and 2.3 min (11×11×11 k-mesh) on 16 vCPUs (AMD EPYC).", "VASP, BEEF-vdW single point with band energies (3 atoms, 8×8×8 k-mesh, bands at 258 k-points): 1.8 min on 16 vCPUs (AMD EPYC).", "Together these used 1.8 vCPU-hours."]}}